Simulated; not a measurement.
{"formula": "Zr3TiGa2", "space_group": "Cmmm", "property": "relaxed structure and formation energy", "method": {"name": "r²SCAN", "program": "dft", "known_error": "On alloys and other crystals with few anions or none in our tests, it missed measured formation enthalpies by 0.05 eV per atom and volumes by 1.5% on average. Its competing phases and elements may have used any of our builds. Put on one zero, their energies agreed within 0.13 meV per atom in nine of ten, but about one magnetic run in fifty ended in another state."}, "notes": ["A learned potential took the relaxation's first steps, and DFT finished it. No distortion of lower symmetry was looked for, except any that an order of spins or orbitals brings, so the crystal may be unstable against one.", "The hull is built from a list of measured and predicted phases of these elements, in the same method. Most of those were relaxed by a learned potential and then loosely by DFT, which in a few left the potential's cell as it was.", "In our tests the cohesive energies of 22 transition metals missed by 0.4 eV per atom on average, and a compound carries its elements' errors in proportion.", "The states at the Fermi level are averaged over about 0.1 eV.", "A label such as Zr1 counts that element's sites, in the structure's order.", "The formation energy is relative to ω-Zr (lower in r²SCAN than its usual form), ω-Ti (lower in r²SCAN than its usual form) and α-Ga.", "Our list of phases has no other structure of this formula, so none was compared.", "r²SCAN can give a metal moments that are too large, or that the real one lacks, and can choose the wrong order."], "structure": {"cell": {"a": 4.412, "b": 14.004, "c": 3.743}, "sites": [["Zr", "2a", 0, 0, 0], ["Zr", "4i", 0, 0.3259, 0], ["Ti", "2c", 0.5, 0, 0.5], ["Ga", "4j", 0, 0.1527, 0.5]], "relaxed_in": "r²SCAN", "before_relaxation": {"source": "a calculated one from the Alexandria database", "space_group": "Cmmm", "cell": {"a": 4.349, "b": 14, "c": 3.811}, "sites": [["Zr", "2a", 0, 0, 0], ["Zr", "4i", 0, 0.3271, 0], ["Ti", "2c", 0.5, 0, 0.5], ["Ga", "4j", 0, 0.1535, 0.5]]}}, "values": {"formation_energy_eV_per_atom": -0.449, "energy_above_hull_meV_per_atom": 84, "cohesive_energy_eV_per_atom": 5.02, "band_gap_eV": 0.0, "states_at_fermi_level_per_eV_per_atom": 0.63, "unenhanced_sommerfeld_coefficient_mJ_per_K2_per_mol_of_atoms": 1.49, "density_g_per_cm3": 6.62, "volume_Å3_per_atom": 19.27, "magnetic_order": "antiferromagnetic", "kind_of_order_is_decided_in_this_method": true, "net_moment_μB_per_formula_unit": 0.0, "dimensions_of_bonding": 3, "is_polar": false, "nearest_neighbours_Å": {"Zr–Ga": 2.84, "Zr–Ti": 2.89}, "neighbours": {"Zr1": "4 Ga at 2.84 Å, 4 Ti at 2.89 Å and 4 Zr at 3.29 Å", "Zr2": "6 Ga (4 at 2.91 and 2 at 3.06 Å), 6 Zr (2 at 3.06, 2 at 3.29 and 2 at 3.74 Å) and 2 Ti at 3.07 Å", "Ti": "8 Zr (4 at 2.89 and 4 at 3.07 Å) and 4 Ga at 3.07 Å [cuboctahedron]", "Ga": "8 Zr (2 at 2.84, 4 at 2.91 and 2 at 3.06 Å) and 2 Ti at 3.07 Å"}, "shortest_distances_of_other_pairs_Å": {"Ga–Ga": 3.51, "Ti–Ti": 3.74}, "lowest_mixture_of_other_formulas": [{"formula": "Zr2Ga", "space_group": "I4/mcm", "share_of_atoms": 0.5, "formation_energy_eV_per_atom": -0.53, "structure_is_from": "the Materials Project"}, {"formula": "ZrTiGa", "space_group": "P4/nmm", "share_of_atoms": 0.5, "formation_energy_eV_per_atom": -0.535, "structure_is_from": "Alexandria"}], "energy_above_that_mixture_meV_per_atom": 84}, "run_times": {"relaxation_and_ground_state": ["The learned potential PET-MAD, first guess at the structure, which DFT may not use (6 atoms): 9 s on 4 vCPUs (AMD EPYC).", "r²SCAN single point, 4 runs (6 atoms): from 10 s (80 k-points, spin-polarised) to 38 s (792 k-points, spin-polarised) on 4 vCPUs (Intel Xeon), summing to 83 s.", "r²SCAN single point, 6 runs (12 atoms, spin-polarised): from 8 s to 26 s (both of those: 192 k-points, light settings) on 16 vCPUs, summing to 84 s.", "r²SCAN relaxation, 2 runs (spin-polarised): 23 s (6 atoms, 336 k-points, 6 steps) and 25 s (12 atoms, 162 k-points, 5 steps) on 16 vCPUs (Intel Xeon).", "r²SCAN single point with band energies (12 atoms, 384 k-points, bands at 190 k-points, spin-polarised): 74 s on 16 vCPUs (Intel Xeon).", "Together these used 61 vCPU-minutes."]}}